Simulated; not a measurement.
{"formula": "Mg3Zn2As4", "space_group": "C2/m", "property": "band gap", "method": {"name": "HSE06, without phonons or spin–orbit coupling", "program": "dft", "known_error": "In our tests HSE06 closed several narrow gaps, of up to 0.3 eV, and an optical one of 0.75 eV. A zero can also be false where the real crystal has a lower symmetry."}, "values": {"band_gap_eV": 0.0}, "structure": {"cell": {"a": 14.617, "b": 4.031, "c": 6.828, "beta": 116.83}, "sites": [["Mg", "2a", 0, 0, 0], ["Mg", "4i", 0.1569, 0, 0.7909], ["Zn", "4i", 0.3369, 0, 0.6295], ["As", "4i", 0.2128, 0, 0.2185], ["As", "4i", 0.4825, 0, 0.301]], "relaxed_in": "r²SCAN", "starting_structure": "a guess, made by putting other elements into another crystal's structure, and relaxing or resizing it with learned potentials"}, "ground_state": {"method": "r²SCAN", "program": "dft", "energy_above_hull_meV_per_atom": 113, "band_gap_eV": 0.0, "magnetic_order": "none"}, "notes_on_the_results": {"notes": ["The valence and conduction bands overlap, by at least 0.51 eV."]}, "run_times": {"this_property": ["HSE06 single point with band energies (9 atoms, 80 k-points, bands at 9 k-points): 54 s on 16 vCPUs (Intel Xeon)."]}}